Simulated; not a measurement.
{"formula": "IrSn4", "space_group": "I4_1/acd", "property": "optical response and colour of a metal", "method": {"name": "r²SCAN", "program": "dft", "known_error": "In our tests on 21 metals, its reflectance near 633 nm missed the measured one by 4 percentage points in the median, but by 19 to 28 in copper, TiN and AuAl₂, and in an earlier test by 38 in VN."}, "notes": ["The spectrum is that of independent particles, without local fields or spin–orbit coupling. The free electrons' damping isn't calculated, but taken as 0.1 eV. The transitions between bands are smeared by 0.1 eV, and their lifetimes, which would smooth peaks and dips, are left out.", "A reflectance is a flat surface's at normal incidence, and the colour is that of its mirror reflection in daylight. They and ε are means over polarisations. The film is free-standing and has that mean ε, and the sunlight is AM1.5G. The sphere is far smaller than the wavelength, and a value for a range is a mean over photon energy.", "The lowest plasmon is taken as the first energy at which ε₁ rises through zero with an ε₂ under 2, or under 5 if that zero is sharp. The strongest peak of energy loss can lie far higher. Over 8 eV ε₁ often grazes zero, so the plasmon can be many eV wide, and another zero could have counted. Its energy hasn't been tested against measurement.", "The remaining notes are on the crystal's structure and ground state.", "A real form can lie above another if it is made at high pressure or temperature. DFT can also misrank two forms, as r²SCAN puts rutile above anatase, and hcp Co above bcc.", "r²SCAN puts grey tin, the reference for Sn, about 0.1 eV per atom too far below white tin, the metal (against the real difference in Mehl et al., arXiv:2010.07168). So a metal's formation energy can be about 0.1 eV too high for each Sn atom, as our fit to measured intermetallics also finds, with a wide scatter. That changes its energy above the hull only where elemental Sn is a competing phase."], "caution": "The crystal's structure or ground state is in some doubt; see the notes after the results.", "values": {"unscreened_plasma_energy_of_free_electrons_eV": 3.93, "least_unscreened_plasma_energy_over_polarisations_eV": 3.55, "polarisation_of_plasmon_and_onset": "across c", "lowest_plasmon_eV": 15.17, "interband_onset_eV": null, "reflectance_percent": {"450 nm": 59, "550 nm": 58, "633 nm": 58, "650 nm": 58}, "permittivity_at_633_nm": {"ε1": 3.4, "ε2": 29}, "interband_ε2": {"0.5 eV": 48, "0.75 eV": 50, "1 eV": 36, "1.25 eV": 37, "1.5 eV": 31, "2 eV": 29, "3 eV": 21, "5 eV": 8.8}, "colour_CIELAB": {"L*": 81, "a*": 0, "b*": -1, "C*": 1}, "sunlight_absorbed_by_an_opaque_piece_percent": 40, "daylight_through_a_10_nm_film_percent": 15, "width_of_hyperbolic_range_eV": 0.0, "absorption_of_a_small_sphere_in_water_um2_per_um3": {"400 to 700 nm": 10, "700 to 1350 nm": 4.1}, "mean_interband_ε2_from_800_to_2500_nm": 40}, "structure": {"origin_choice": 2, "cell": {"a": 6.331, "c": 23.149}, "sites": [["Ir", "8b", 0, 0.25, 0.125], ["Sn", "32g", 0.1767, 0.0743, 0.4386]], "relaxed_in": "r²SCAN", "starting_structure": "a measured one from the Crystallography Open Database"}, "ground_state": {"method": "r²SCAN", "program": "dft", "energy_above_hull_meV_per_atom": 29, "magnetic_order": "none"}, "notes_on_the_results": {"notes": ["The free electrons' plasma energy is 3.93 eV (4.1 across c and 3.5 along c). The plasmon is given for light polarised across c, where the crystal conducts best. That polarisation's ε₁ first rises through zero at 1.02 eV, but with an ε₂ of 39 that is too damped to count as a plasmon. The lowest zero that is sharp, or has little loss, is the plasmon at 15.17 eV.", "For light polarised across c, the ε₂ of the transitions between bands is already over 1 at 0.3 eV, the lowest energy that is looked at, so no onset is given. A clear window, in which it stays under 1 just above the plasmon, is looked for only where the plasmon lies under 5 eV.", "At 633 nm, depending on the polarisation, it reflects 56% across c and 62% along c, a contrast of 6 points.", "The absorption of a small sphere of it in water has no strong, clear peak between 0.5 and 5 eV, but rises to 56 μm² per μm³ by 5 eV. The sphere's plasmon needs ε₁ near −3.5 and a small ε₂.", "From 2.10 eV to 2.47 eV, ε₁ is negative for one polarisation and positive for another, and that is the widest of several such stretches. But to count as hyperbolic it has to be larger in size than ε₂ in both, and no such range is 0.05 eV wide. Within that stretch it comes nearest at 2.40 eV, where ε is 1.4 + 27i across c and −1.3 + 28i along c.", "The remaining notes are on the crystal's structure and ground state.", "Another structure of this formula, one built by analogy with a form of RhSn₄, in space group P3_121, lies 16 meV per atom below the crystal."]}, "run_times": {"this_property": ["r²SCAN single point with independent-particle optics (20 atoms, 147 k-points, 150 empty bands): 64 min on 4 vCPUs (AMD EPYC)."]}}